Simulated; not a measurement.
{"formula": "Na2ZrSeS2", "space_group": "C2/m", "property": "effective masses", "method": {"name": "r²SCAN without spin–orbit coupling or phonons, as the bare bands' conductivity masses, averaged over each edge's carriers at 300 K", "program": "The DFT code and BoltzTraP2 26.3.1", "known_error": "In our tests against HSE06 with spin–orbit coupling, r²SCAN's mean masses were 8% off for the electrons of 12 semiconductors and 13% off for the holes of nine, which were mostly too light."}, "notes": ["A carrier's mass is the harmonic mean over directions.", "The distance to the next band is the least at one k-point, among the states within 0.1 eV of the edge.", "Coordinates of k are in the reciprocal axes of the conventional cell.", "The remaining notes are on the crystal's structure and ground state.", "The gap in r²SCAN is typically 20 to 30% too narrow, by our tests."], "caution": "Some of these results are doubtful; see the notes after them.", "structure": {"cell": {"a": 6.728, "b": 11.809, "c": 7.077, "beta": 109.12}, "sites": [["Na", "2a", 0, 0, 0], ["Na", "2d", 0, 0.5, 0.5], ["Na", "4g", 0, 0.3357, 0], ["Zr", "4h", 0, 0.1744, 0.5], ["Se", "4i", 0.221, 0, 0.7291], ["S", "8j", 0.2435, 0.1814, 0.2816]], "relaxed_in": "r²SCAN", "starting_structure": "a calculated one from the Open Quantum Materials Database"}, "values": {"electron_mass_mₑ": 1.1, "electron_masses_by_direction_mₑ": {"at 2° from a": 0.61, "at 2° from the normal to the ab plane": 1.6, "along b": 2.5}, "electron_density_of_states_mass_mₑ": 3.5, "effective_density_of_conduction_states_at_300_K_per_cm3": 1.6e+20, "conduction_bottom_at": "near k = (0.52, 0.35, −0.36)", "distance_to_the_next_conduction_band_eV": 0.04, "hole_mass_mₑ": 0.88, "hole_masses_by_direction_mₑ": {"normal to the bc plane": 0.58, "along b": 0.92, "along c": 1.8}, "hole_density_of_states_mass_mₑ": 0.93, "effective_density_of_valence_states_at_300_K_per_cm3": 2.3e+19, "valence_top_at": "Γ", "distance_to_the_next_valence_band_eV": 0.0}, "ground_state": {"method": "r²SCAN", "program": "dft", "energy_above_hull_meV_per_atom": 5, "magnetic_order": "none"}, "notes_on_the_results": {"notes": ["HSE06 puts the conduction bottom at zone-boundary point k = (0, 1, 0), so the electrons' masses may differ from these."]}, "run_times": {"this_property": ["r²SCAN single point with band energies, 6 runs (12 atoms, 36 k-points): from 6 s (bands at 91 k-points) to 28 s (bands at 320 k-points) on 16 vCPUs (Intel Xeon), summing to 77 s.", "r²SCAN single point with band energies (12 atoms, 36 k-points, bands at 1 k-point): 5 s on 4 vCPUs (AMD EPYC).", "BoltzTraP2, band interpolation and Boltzmann transport (12 atoms, 6 bands, 648 irreducible k-points): 26 s on 4 vCPUs (AMD EPYC).", "Together these used 23 vCPU-minutes."]}}